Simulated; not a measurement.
{"formula": "NbCr2", "space_group": "Fd-3m", "property": "the elastic constants, and the bulk, shear and Young's moduli", "method": {"name": "small strains, starting from the crystal as relaxed in vdW-DF-cx", "program": "VASP 6.6.1", "run_in": "vdW-DF-cx", "as_run": ["VASP strained the relaxed crystal, in vdW-DF-cx."], "in_general": "The cell is strained slightly along each independent direction, its atoms are relaxed, and the elastic constants are read from the stresses, in the ground state's own method and magnetic order. The moduli are Hill's means for a dense polycrystal at 0 K. They say how a perfect crystal gives at first, and nothing of when it yields or breaks. Our DFT code, VASP or ABINIT gives the forces and stresses, and our own scripts fit the constants to them. Outside our DFT code they also relax the atoms, and they correct VASP's stress for its cutoff."}, "notes": ["VASP strained the relaxed crystal, in vdW-DF-cx."], "structure": {"origin_choice": 2, "cell": {"a": 6.878}, "sites": [["Nb", "8a", 0.125, 0.125, 0.125], ["Cr", "16d", 0.5, 0.5, 0.5]], "relaxed_in": "vdW-DF-cx", "starting_structure": "a measured one from the Crystallography Open Database"}, "values": {"bulk_modulus_in_GPa": 255, "shear_modulus_in_GPa": 62, "Young's_modulus_in_GPa": 172}, "notes_on_the_results": {"notes": ["Elastic constants in GPa (atoms relaxed under strains of about 2%): C₁₁ = 328, C₁₂ = 219, C₄₄ = 67.3.", "A polycrystal, by Hill's mean: bulk modulus 255 GPa, shear modulus 61.9 GPa, Young's modulus 172 GPa, Poisson's ratio 0.39."]}, "run_times": {"this_calculation": ["The learned potential PET-OMat, finite-difference Hessian to precondition DFT's relaxation, 2 runs (6 atoms): 11 s each on 4 vCPUs (AMD EPYC).", "VASP, vdW-DF-cx relaxation in a fixed cell for the elastic constants, 2 runs (6 atoms, 14×14×14 k-mesh): 9.6 min (2 steps) and 14 min (3 steps) on 16 vCPUs.", "Together these used 6.2 vCPU-hours."]}}